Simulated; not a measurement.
{"formula": "Ag7PaSe6", "space_group": "R3", "property": "orbital make-up of the electronic states", "method": {"name": "r²SCAN, with Löwdin's projections of the states", "program": "our DFT code", "known_error": "In our tests on 61 crystals, our DFT code and VASP agreed within 0.05 eV on a centre and 1 point on a share nine times in ten, but another choice of orbitals often changes a share by 10 to 60% of itself, and typically moves a centre by 0.1 eV, or by 0.3 for an early metal's d and 0.7 for a metal's p."}, "notes": ["Our DFT code projects the states on free atoms' orbitals, made orthogonal by Löwdin's method, and our own script averages over energy, so counts and shares are approximate.", "A shell's centre is the mean energy of the middle 80% of its filled states, over all its element's atoms, and its marks are the means around their 10% and 90% points. Its count includes its share of the bonds, so a formally empty shell has one too.", "Energies are from the valence-band top, and states are counted down to −12 eV, or −17 for Pa 6d and Se 4p. A shell may have gaps between its marks, so its centre is a mean and needn't be a level. Weight in a distant band can pull a mark far out, and the centre too.", "In reality the 5f states of Pa are much changed by spin–orbit coupling and by correlation, which are left out, so their figures are only a rough guide.", "The shares of the highest filled and the lowest empty state are means over any states that are degenerate with them. Those within 0.3 eV can differ, since a flatter band nearby can outweigh that state.", "The rest of the states lies in shells that aren't named, such as most elements' outer s, or in no orbital, as between the atoms. At the lowest empty state it is so large that the named shells are a poor description. Most metals' empty p shells aren't projected on, so their neighbours' counts and shares take in part of that weight.", "The d shell of Pa is wide enough to take in part of the neighbours' states, so its weight in the filled states can be too high.", "These states are calculated without spin–orbit coupling, which would split Se 4p.", "The remaining notes are on the crystal's structure and ground state.", "Few compounds of Pa have been made, so a missing competing phase is likelier than usual.", "r²SCAN puts Cu's and Ag's filled d levels too high, so such a compound's gap is typically 0.6 to 1.1 eV too narrow, and can close."], "values": {"filled_shells": {"Ag 4d": {"electrons_per_atom": 9.8, "centre_eV": -3.89, "lower_mark_eV": -5.0, "upper_mark_eV": -2.3}, "Pa 6d": {"electrons_per_atom": 2.8, "centre_eV": null, "lower_mark_eV": null, "upper_mark_eV": -1.3}, "Pa 5f": {"electrons_per_atom": 1.7, "centre_eV": -1.0, "lower_mark_eV": -3.1, "upper_mark_eV": -0.3}, "Se 4p": {"electrons_per_atom": 4.6, "centre_eV": -2.45, "lower_mark_eV": -5.0, "upper_mark_eV": -0.6}}, "shares_within_0.3_eV_of_the_valence_band_top_percent": {"Se 4p": 66, "Ag 4d": 21, "Pa 5f": 8, "Pa 6d": 1, "the rest": 4}, "shares_within_0.3_eV_of_the_conduction_band_bottom_percent": {"Pa 5f": 84, "Se 4p": 4, "Ag 4d": 2, "Pa 6d": 1, "the rest": 10}, "shares_of_the_highest_filled_state_percent": {"Se 4p": 72, "Ag 4d": 21, "Pa 5f": 2, "Pa 6d": 1, "the rest": 3}, "shares_of_the_lowest_empty_state_percent": {"Se 4p": 23, "Pa 6d": 9, "Ag 4d": 6, "Pa 5f": 2, "the rest": 61}}, "structure": {"cell": {"a": 7.481, "c": 20.793}, "sites": [["Ag", "3a", 0, 0, 0], ["Ag", "9b", -0.0002, 0.3742, 0.2389], ["Ag", "9b", -0.0015, 0.7446, 0.3069], ["Pa", "3a", 0, 0, 0.448], ["Se", "9b", 0.0032, 0.6462, 0.8487], ["Se", "9b", 0.0076, 0.3286, 0.3768]], "relaxed_in": "r²SCAN", "starting_structure": "a calculated one from the Alexandria database"}, "ground_state": {"method": "r²SCAN", "program": "our DFT code", "energy_above_hull_meV_per_atom": 0, "magnetic_order": "none"}, "notes_on_the_results": {"notes": ["Part of Pa 6d lies far down, among the s bands, which pull its lower mark down to −12.8 eV, and can pull its centre too, which comes out at −4.11 eV, so neither is given as a value."]}, "run_times": {"this_property": ["Our DFT code, r²SCAN single point with density of states (14 atoms, 4×4×4 k-mesh, 9×9×9 k-mesh for the density of states): 87 s on 16 vCPUs (Intel Xeon)."]}}